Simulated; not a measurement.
{"formula": "Ba6Ga5O", "space_group": "R-3c", "property": "magnetic moments under pressure", "method": {"name": "r²SCAN, from cells of slightly less and more volume with the shape and atoms relaxed, at 0 K", "program": "dft", "known_error": "In our tests of r²SCAN on three strongly magnetic metals, the net moment's fall with pressure was within 12% of the measured one in two of them, but three times too small in YFe₂, and in 29 crystals whose d ln m/d ln V was 1 or more, another meta-GGA found no magnetic order in half, and typically differed by a factor of two in the rest."}, "caution": "The crystal's structure or ground state is in some doubt; see the notes after the results.", "structure": {"cell": {"a": 7.883, "c": 41.599}, "sites": [["Ba", "36f", 0.0068, 0.4371, 0.2035], ["Ga", "12c", 0, 0, 0.1969], ["Ga", "18e", 0.7999, 0, 0.25], ["O", "6b", 0, 0, 0]], "relaxed_in": "r²SCAN", "starting_structure": "a guess, made by putting other elements into another crystal's structure, and relaxing or resizing it with learned potentials"}, "values": {"log_moment_slope_with_log_volume": 0.9, "hydrostatic_bulk_modulus_GPa": 32.3}, "ground_state": {"method": "r²SCAN", "program": "dft", "energy_above_hull_meV_per_atom": 0, "magnetic_order": "ferromagnetic", "kind_of_order_is_decided_in_this_method": false}, "notes_on_the_results": {"notes": ["With 2% less and more volume (steps of 0.02 in ln V), and the shape and atoms relaxed, in the same magnetic order, the pressure changes by +0.67 and −0.62 GPa, which is a bulk modulus of 32.3 GPa. Each 1% of volume changes a by 0.34% and c by 0.33%.", "The integral of the spin density's size, which is 0.09 μB per atom, changes by −1.89% when squeezed and by +1.73% when stretched, so d ln m/d ln V is 0.90. The net moment changes by −0.017 and +0.016 μB per formula unit.", "The remaining notes are on the crystal's structure and ground state.", "The magnetic order is undecided, since the lowest states are too close to rank with confidence. DFT often gives a metal weak moments that the real one lacks, so this one's may not be real."]}, "run_times": {"this_property": ["r²SCAN relaxation in a fixed cell, 5 runs (24 atoms, 196 k-points, spin-polarised): from 73 s (2 steps) to 2.4 min (3 steps) on 16 vCPUs (AMD EPYC), summing to 9.1 min."]}}